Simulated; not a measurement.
{"formula": "Ba3YFe2O9", "space_group": "P3m1", "property": "piezoelectric response", "method": {"name": "r²SCAN+U (U = 2.5 eV on Fe), from the Berry phases and stresses of strained cells, the Born charges and the vibrations at Γ, at 0 K, with those charges from Berry phases, and with the electronic permittivity in HSE06, in its magnetic order", "program": "dft", "known_error": "In our tests of r²SCAN on three crystals like wurtzite, d₃₃ was 2 to 20% from the measured one, and a soft crystal's coefficients, or those whose electrons' and atoms' parts largely cancel, can be much further off; none of those tests was on a magnet."}, "notes": ["Perturbation theory here doesn't take r²SCAN with spin, so the electronic permittivity, on which k² and g rest in part, is HSE06's. In our tests HSE06's electronic permittivity was 5% below the measured one in MnO, and 7 to 25% below PBEsol+U's in four oxides.", "The coefficients are the independent ones of one domain, in Voigt's notation, with x along a and y in the plane of a and b. e is for a held strain, and d for a free crystal. Both change sign in the inverted crystal.", "The remaining notes are on the crystal's structure and ground state.", "In our tests on oxides, the gap in r²SCAN with a U missed measured ones by 0.5 eV on average, and was about as often too wide as too narrow.", "r²SCAN+U can choose the wrong magnetic order, or give one to a crystal that really has none."], "caution": "The crystal's structure or ground state is in some doubt; see the notes after the results.", "structure": {"cell": {"a": 5.823, "c": 14.363}, "sites": [["Ba", "1a", 0, 0, 0], ["Ba", "1a", 0, 0, 0.4993], ["Ba", "1b", "1/3", "2/3", 0.1521], ["Ba", "1b", "1/3", "2/3", 0.8541], ["Ba", "1c", "2/3", "1/3", 0.3392], ["Ba", "1c", "2/3", "1/3", 0.6631], ["Y", "1a", 0, 0, 0.2484], ["Y", "1a", 0, 0, 0.7503], ["Fe", "1b", "1/3", "2/3", 0.4088], ["Fe", "1b", "1/3", "2/3", 0.5896], ["Fe", "1c", "2/3", "1/3", 0.0915], ["Fe", "1c", "2/3", "1/3", 0.9061], ["O", "3d", 0.1799, 0.8201, 0.3427], ["O", "3d", 0.1803, 0.8197, 0.6552], ["O", "3d", 0.4757, 0.5243, 0.4979], ["O", "3d", 0.52, 0.48, 0.0117], ["O", "3d", 0.8195, 0.1805, 0.1662], ["O", "3d", 0.8279, 0.1721, 0.8368]], "relaxed_in": "r²SCAN+U (U = 2.5 eV on Fe)", "starting_structure": "a guess, made by putting other elements into another crystal's structure, and relaxing or resizing it with learned potentials"}, "values": {"largest_longitudinal_e_C_per_m2": 0.41, "largest_longitudinal_d_pC_per_N": 2.3, "largest_shear_d_pC_per_N": 3.5, "size_of_hydrostatic_d_pC_per_N": 3.5, "largest_longitudinal_g_mV_m_per_N": 10.5, "largest_thickness_coupling_k2_percent": 0.4, "largest_shear_thickness_coupling_k2_percent": 0.3, "largest_clamped_film_e31f_C_per_m2": 0.45, "largest_harvesting_figure_GPa": 0.64, "e_C_per_m2": {"e15": -0.16, "e22": 0.1, "e31": -0.51, "e33": -0.19}, "d_pC_per_N": {"d15": -3.3, "d22": 0.7, "d31": -1.9, "d33": 0.4}, "elastic_constants_GPa": {"C11": 208, "C12": 72.8, "C13": 72.0, "C33": 220, "C44": 47.6, "C14": 2.6}}, "ground_state": {"method": "r²SCAN+U", "program": "dft", "energy_above_hull_meV_per_atom": 8, "magnetic_order": "ferrimagnetic", "kind_of_order_is_decided_in_this_method": false}, "notes_on_the_results": {"notes": ["For one entry of the Born tensor of the site Y2, r²SCAN+U gives 2.09 e and HSE06 gives 4.88 e. So large a difference is rare in our runs, and either calculation's Born charges may be far off, as may any figure that rests on them.", "The longitudinal e is largest in size along (x, y, z) = (0.00, −0.80, 0.60), at −0.41 C/m². Of that, +0.04 comes from the electrons with the atoms held, and −0.45 from the atoms' shifts.", "A plate's most nearly longitudinal thickness vibration has a coupling k² of up to 0.4%, with the plate's normal along (x, y, z) = (0.00, −0.83, 0.56). Along it, the static permittivity with the cell held is 26.4, and the stiffness against stretching is 195 GPa. A shear thickness vibration's k² is up to 0.3%, with the normal along (x, y, z) = (0.00, 1.00, 0.06). Its motion is along (x, y, z) = (0.00, −0.03, 1.00), with an e of 0.16 C/m² in size and a stiffness at zero field of 48.1 GPa. The static permittivity along that normal is 22.2.", "In a film that its substrate holds in the plane, the transverse coefficient e₃₁,f, which is the charge on its faces for a stretch in the plane, is up to 0.45 C/m² in size, with the film's normal along (x, y, z) = (0.03, 0.00, 1.00). With that normal, e₃₁,f is −0.45 C/m² for a stretch along (x, y, z) = (0.61, 0.79, −0.02), against −0.44 for one across that. Of the −0.45, +0.07 comes from the electrons with the atoms held, and −0.52 from the atoms' shifts. The harvesting figure e₃₁,f²/ε is up to 0.64 GPa, with the normal along (x, y, z) = (0.00, 0.06, 1.00), where the film's relative permittivity is 35.6.", "In size, the largest longitudinal d is 2.3 pC/N, along (x, y, z) = (0.00, −0.86, 0.51). The largest voltage coefficient g of a plate with electrodes on its faces, which is d over the free crystal's permittivity, both along its normal, is 10.5 mV m/N, along (x, y, z) = (0.00, −0.90, 0.44). The largest shear coefficient of any cut is 3.5 pC/N in size, with the field along a, and the shear in a plane that contains the field. The hydrostatic coefficient, which is the polarisation that an equal pressure on all sides gives, is 3.5 pC/N in size. For a field along the polar axis, in whichever sense gives the larger result, the least of the three principal strain coefficients is −0.4 pC/N. That is no further from zero than its error of 0.8 pC/N, so its sign isn't settled.", "A comparison in PBEsol, with a U of 3.5 eV on Fe, on the crystal relaxed again, gave no result. The lowest vibration at Γ has a frequency of 16i cm⁻¹, which is within its error of zero, so the calculation can't tell whether the crystal would distort. That vibration's kinetic energy is 100% O. That relaxation, and any run in PBEsol with phonons or Berry phases, count in this record's times, but not in its values.", "The remaining notes are on the crystal's structure and ground state.", "The crystal's relaxation began in space group P6_3/mmc with 30 atoms in the primitive cell, and didn't keep that symmetry.", "Another structure of this formula, one built by analogy with a form of Ba₃YRu₂O₉, in space group Cmc2_1, lies 6 meV per atom below the crystal.", "The magnetic order is undecided, since the states that were compared may fill their orbitals differently.", "Against the structure on which the magnetic orders were first compared, the lowest one's relaxation shifts atoms by up to 0.15 Å."]}, "run_times": {"this_property": ["r²SCAN+U finite-difference Γ-point phonons with their ground state (30 atoms, 144 k-points, spin-polarised): 30 min on 16 vCPUs (AMD EPYC).", "r²SCAN+U single point with Berry-phase polarisation, 54 runs (30 atoms, spin-polarised): from 27 s to 3.1 min (both of those: 147 k-points) on 16 vCPUs, summing to 67 min.", "HSE06 single point (30 atoms, 36 k-points, spin-polarised): 2.3 min on 16 vCPUs (AMD EPYC).", "HSE06 DFPT permittivity and Born charges with their ground state (30 atoms, 36 k-points, further k-points of its own for the field's response, spin-polarised): 18 min on 32 vCPUs (AMD EPYC).", "PBEsol+U single point, 6 runs (30 atoms, 36 k-points, spin-polarised): 27 to 63 s each on 4 vCPUs (AMD EPYC), summing to 5.1 min.", "PBEsol+U single point, 2 runs (30 atoms, spin-polarised): 27 s (144 k-points) and 33 s (192 k-points) on 16 vCPUs (AMD EPYC).", "PBEsol+U search for the lowest filling of the orbitals (30 atoms, 9 k-points, spin-polarised, light settings): 31 s on 4 vCPUs (AMD EPYC).", "PBEsol+U relaxation (30 atoms, 50 k-points, spin-polarised, 11 steps): 47 s on 16 vCPUs (AMD EPYC).", "PBEsol+U single point with band energies, 2 runs (30 atoms, 144 k-points, spin-polarised): 34 s (bands at 27 k-points) and 53 s (bands at 59 k-points) on 16 vCPUs (AMD EPYC).", "PBEsol+U DFPT Γ-point phonons, permittivity and Born charges with their ground state (30 atoms, 144 k-points, further k-points of its own for the field's response, spin-polarised): 14 min on 16 vCPUs (AMD EPYC).", "Together these used 41 vCPU-hours."]}}